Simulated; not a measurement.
{"formula": "Li2TlAsS4", "space_group": "I-42m", "property": "band gap", "method": {"name": "HSE06, without phonons or spin–orbit coupling, but for the values that name the coupling", "program": "dft", "known_error": "In our tests on 150 semiconductors to which it gave 1 to 4 eV, HSE06 missed the measured gap by 0.3 eV on average, and was up to about 1 eV too narrow in ionic ones."}, "notes": ["HSE06's band edges were sought on its k-mesh, at points where the ground state's bands lie at or near their edges, and where its own levels pointed to a narrower gap. So a place that symmetry doesn't fix is usually taken from those bands, and is only rough.", "The change that spin–orbit coupling makes to the gap is from HSE06 made self-consistent with it.", "Coordinates of k are in the reciprocal axes of the conventional cell."], "structure": {"cell": {"a": 6.634, "c": 8.245}, "sites": [["Li", "4d", 0, 0.5, 0.25], ["Tl", "2a", 0, 0, 0], ["As", "2b", 0, 0, 0.5], ["S", "8i", 0.1909, 0.1909, 0.3499]], "relaxed_in": "r²SCAN", "starting_structure": "a calculated one from the Alexandria database"}, "values": {"band_gap_eV": 2.25, "gap_type": "indirect", "valence_top_at": "near k = (0.71, 0, 0.05)", "conduction_bottom_at": "zone-boundary point k = (0, 0, 1)", "least_direct_gap_eV": 2.36, "least_direct_gap_at": "zone-boundary point k = (0, 0, 1)", "band_gap_with_spin_orbit_eV": 2.23, "least_direct_gap_with_spin_orbit_eV": 2.35}, "ground_state": {"method": "r²SCAN", "program": "dft", "energy_above_hull_meV_per_atom": 5, "band_gap_eV": 1.66, "band_gap_with_spin_orbit_eV": 1.64, "magnetic_order": "none"}, "notes_on_the_results": {"notes": ["At their nearest, the two edges' k-points lie 0.27 Å⁻¹ apart."]}, "run_times": {"this_property": ["HSE06 single point with band energies, 2 runs (8 atoms): 11 s (3×3×3 k-mesh, bands at 2 k-points) and 20 s (75 k-points, bands at 6 k-points) on 16 vCPUs (Intel Xeon).", "HSE06+SOC single point with band energies (8 atoms, 3×3×3 k-mesh, bands at 2 k-points): 74 s on 16 vCPUs (Intel Xeon).", "Together these used 28 vCPU-minutes."]}}